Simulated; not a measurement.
{"formula": "C14H8Ag2N8", "space_group": "P-1", "property": "band gap under pressure", "method": {"name": "r²SCAN+rVV10, from cells of slightly less and more volume with the shape and atoms relaxed, at 0 K", "program": "dft", "known_error": "In our tests of r²SCAN on nine mostly stiff crystals without moments, the gap's dE/d ln V was on average 1.0 eV from the measured one and its dE/dP 7 meV per GPa, though a soft crystal's error per GPa can be many times that."}, "notes": ["Its molecules, chains or layers are only weakly bound to one another, so the modulus, and any slope per GPa, is rough.", "The remaining notes are on the crystal's structure and ground state.", "The gap in r²SCAN+rVV10 is typically 20 to 30% too narrow, by our tests."], "structure": {"cell": {"a": 5.914, "b": 7.44, "c": 8.014, "alpha": 87.75, "beta": 84.53, "gamma": 80.66}, "sites": [["Ag", "2i", 0.1743, 0.1005, 0.3969], ["C", "2i", 0.0232, 0.4583, 0.9171], ["C", "2i", 0.0976, 0.6197, 0.3455], ["C", "2i", 0.1453, 0.5285, 0.1959], ["C", "2i", 0.2389, 0.3605, 0.8654], ["C", "2i", 0.2744, 0.2762, 0.7126], ["C", "2i", 0.2606, 0.9132, 0.0288], ["C", "2i", 0.3188, 0.8368, 0.7489], ["N", "2i", 0.108, 0.282, 0.609], ["N", "2i", 0.222, 0.9946, 0.153], ["N", "2i", 0.3358, 0.849, 0.6017], ["N", "2i", 0.3098, 0.8015, 0.9075], ["H", "2i", 0.2281, 0.6172, 0.4321], ["H", "2i", 0.3161, 0.4525, 0.1681], ["H", "2i", 0.3797, 0.3458, 0.944], ["H", "2i", 0.4401, 0.199, 0.6706]], "relaxed_in": "r²SCAN+rVV10", "starting_structure": "a measured one from the Crystallography Open Database"}, "values": {"gap_slope_with_pressure_meV_per_GPa": -100, "gap_slope_with_log_volume_eV": 1.38, "least_direct_gap_slope_with_log_volume_eV": 1.33, "hydrostatic_bulk_modulus_GPa": 13.8}, "ground_state": {"method": "r²SCAN+rVV10", "program": "dft", "energy_above_hull_meV_per_atom": 308, "band_gap_eV": 1.92, "magnetic_order": "none"}, "notes_on_the_results": {"notes": ["With 2% less and more volume (steps of 0.02 in ln V), and the shape and atoms relaxed, the pressure changes by +0.30 and −0.25 GPa, which is a bulk modulus of 13.8 GPa. Each 1% of volume changes a by 0.28%, b by 0.81% and c by −0.11%, and the angles too.", "The r²SCAN+rVV10 gap changes by −28 meV when squeezed and by +28 meV when stretched, so dE/d ln V is 1.38 eV and dE/dP is −100.2 meV per GPa.", "The least direct gap changes by −27 meV when squeezed and by +26 meV when stretched, so its dE/d ln V is 1.33 eV and its dE/dP is −96.5 meV per GPa.", "The remaining notes are on the crystal's structure and ground state.", "Its volume ends 8% smaller than in the measured structure from which it began. The calculation leaves out thermal and zero-point expansion."]}, "run_times": {"this_property": ["r²SCAN+rVV10 relaxation in a fixed cell, 9 runs (32 atoms, 120 k-points): from 20 s (5 steps) to 48 s (8 steps) on 16 vCPUs, summing to 4.8 min.", "r²SCAN+rVV10 single point with band energies, 3 runs (32 atoms, 36 k-points, bands at 69 k-points): 9 to 10 s each on 16 vCPUs (AMD EPYC), summing to 29 s.", "Together these used 85 vCPU-minutes."]}}